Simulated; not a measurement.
{"formula": "Sr3BiRhO6", "space_group": "R-3c", "property": "relaxed structure and formation energy", "method": {"name": "r²SCAN", "program": "dft", "known_error": "On oxides and halides in our tests, it missed measured formation enthalpies by 0.07 eV per atom and volumes by 1% on average. Its competing phases and elements may have used one too. Put on one zero, their energies agreed within 0.13 meV per atom in nine of ten, but about one magnetic run in fifty ended in another state."}, "notes": ["A learned potential took the relaxation's first steps, and DFT finished it. No distortion of lower symmetry was looked for, except any that an order of spins or orbitals brings, so the crystal may be unstable against one.", "The values with spin–orbit coupling rest on a further run, with no atom moved. All the others leave it out. In our tests on four compounds of Pb, formation energies lay 0.12 eV per atom below measured enthalpies on average without the coupling, and 0.03 below with it.", "The hull is built from a list of measured and predicted phases of these elements, in the same method. Most of those were relaxed by a learned potential and then loosely by DFT, which in a few left the potential's cell as it was.", "In our tests the cohesive energies of 22 transition metals missed by 0.4 eV per atom on average, and a compound carries its elements' errors in proportion.", "Without spin–orbit coupling, which lowers free atoms of Tl, Pb, Bi and Po, the cohesive energy is too high.", "The formation energy is relative to fcc Sr (ferromagnetic in r²SCAN, unlike the real metal; the moments lower that metal by about 8 meV per Sr atom), rhombohedral Bi, fcc Rh and O₂ molecules.", "Our list of phases has no other structure of this formula, so none was compared.", "With spin–orbit coupling a gap in r²SCAN is usually too narrow, so it needn't be nearer the real one than the gap without."], "structure": {"cell": {"a": 9.733, "c": 11.765}, "sites": [["Sr", "18e", 0.3684, 0, 0.25], ["Bi", "6a", 0, 0, 0.25], ["Rh", "6b", 0, 0, 0], ["O", "36f", 0.0241, 0.1824, 0.3946]], "relaxed_in": "r²SCAN", "before_relaxation": {"source": "a guess, made by putting other elements into another crystal's structure, and relaxing or resizing it with learned potentials", "space_group": "R-3c", "cell": {"a": 9.743, "c": 11.739}, "sites": [["Sr", "18e", 0.3692, 0, 0.25], ["Bi", "6a", 0, 0, 0.25], ["Rh", "6b", 0, 0, 0], ["O", "36f", 0.0239, 0.1826, 0.3937]]}}, "values": {"formation_energy_eV_per_atom": -2.221, "energy_above_hull_meV_per_atom": 0, "cohesive_energy_eV_per_atom": 4.96, "band_gap_eV": 2.06, "gap_is_direct": false, "least_direct_gap_eV": 2.12, "density_g_per_cm3": 6.92, "volume_Å3_per_atom": 14.62, "magnetic_order": "none", "formation_energy_with_spin_orbit_eV_per_atom": -2.183, "band_gap_with_spin_orbit_eV": 1.73, "least_direct_gap_with_spin_orbit_eV": 1.76, "dimensions_of_bonding": 3, "is_polar": false, "nearest_neighbours_Å": {"Rh–O": 2.08, "Bi–O": 2.38, "Sr–O": 2.58}, "neighbours": {"Sr": "8 O at 2.58 to 2.73 Å", "Bi": "6 O at 2.38 Å [distorted BiO₆ trigonal prism]", "Rh": "6 O at 2.08 Å [RhO₆ octahedron]", "O": "1 Rh at 2.08 Å, 1 Bi at 2.38 Å and 4 Sr at 2.58 to 2.73 Å"}, "shortest_distances_of_other_pairs_Å": {"Bi–Rh": 2.94, "Sr–Rh": 3.24, "Sr–Bi": 3.59, "Sr–Sr": 3.66}, "lowest_mixture_of_other_formulas": [{"formula": "Sr2Bi2O5", "space_group": "Pnma", "share_of_atoms": 0.409, "formation_energy_eV_per_atom": -2.13, "structure_is_from": "the Materials Project"}, {"formula": "Sr4RhO6", "space_group": "R-3c", "share_of_atoms": 0.375, "formation_energy_eV_per_atom": -2.512, "structure_is_from": "the Materials Project"}, {"formula": "Sr6Rh5O15", "space_group": "R32", "share_of_atoms": 0.197, "formation_energy_eV_per_atom": -1.992, "structure_is_from": "the Materials Project"}, {"formula": "Rh", "share_of_atoms": 0.019}], "energy_above_that_mixture_meV_per_atom": -16}, "notes_on_the_results": {"notes": ["Through its 8 O, Sr shares faces with 4 Sr and 2 Rh, edges with 4 Sr and 3 Bi, and corners with 4 Sr, 2 Bi and 2 Rh. Through its 6 O, Bi shares faces with 2 Rh, edges with 9 Sr, and corners with 6 Sr. Through its 6 O, Rh shares faces with 6 Sr and 2 Bi, and corners with 6 Sr.", "The relaxed crystal is itself among the listed phases, one built by analogy with a form of Sr₃ErRhO₆.", "No moments survive from a start with parallel spins.", "The band gap is indirect, from a point near k = (0.03, 0, 0.96) to a point near k = (0, 0.19, 0.42). The least direct gap lies at a point near k = (0, 0.18, 0.94). Here k is in the reciprocal axes of the conventional cell.", "Without spin–orbit coupling, a wide gap in r²SCAN of an oxide of Bi is typically within about 10% of the measured edge of absorption."]}, "run_times": {"relaxation_and_ground_state": ["The learned potential PET-MAD, first guess at the structure, which DFT may not use (22 atoms): 13 s on 4 vCPUs (AMD EPYC).", "r²SCAN single point, 3 runs (22 atoms): from 8 s (3×3×3 k-mesh) to 20 s (128 k-points) on 4 vCPUs (AMD EPYC), summing to 45 s.", "r²SCAN relaxation (22 atoms, 32 k-points, 4 steps): 15 s on 4 vCPUs (AMD EPYC).", "r²SCAN single point with band energies, 2 runs (22 atoms, 32 k-points): 7 s (bands at 43 k-points) and 10 s (bands at 44 k-points) on 16 vCPUs (AMD EPYC).", "r²SCAN single point with band energies (22 atoms, 32 k-points, bands at 24 k-points): 20 s on 4 vCPUs (AMD EPYC).", "r²SCAN+SOC single point with band energies, 2 runs (22 atoms, 3×3×3 k-mesh): 14 s (bands at 12 k-points) and 16 s (with a search for the band edges over many further k-points) on 16 vCPUs (AMD EPYC).", "Together these used 19 vCPU-minutes."]}}